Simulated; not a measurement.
{"title": "Diffusion of Ge through RhAl, by Rh vacancies", "series": ["Ge in intermetallic compounds, on a host atom's site", "Guests in RhAl, on the Rh site"], "method": "Plane-wave PAW DFT in our DFT code, in a neutral periodic cell of the ideal crystal, of fixed size, at 0 K, with no zero-point energy or spin–orbit coupling. The learned potential PET-OMat-S 1.0 proposed starting structures, and gives none of the values. r²SCAN relaxed them with quicker settings: a 2×2×2 k-mesh, a smearing of 0.2 eV, coarser grids, larger cores for a host's late metals, and plane waves that fade out around 390 eV. r²SCAN's energies are single points at those structures, on a 8×8×8 mesh (interpolated from a coarser one) with that cutoff at 450 eV and a search for lower electronic and magnetic states, and are extrapolated from a smearing of 0.1 eV to none. PBEsol, RPBE and optB86b-vdW gave single points on the coarse mesh, with spin only where r²SCAN has moments and with those structures stretched to each one's own lattice, and take r²SCAN's correction for the mesh.", "search": "The potential found 6 forms and tried 39 paths between them. r²SCAN then made 7 relaxations, screened the saddles that could matter by single points, and made 4 climbing-image elastic bands, from bent starts. No saddle's vibrations were calculated. The search allows one vacancy, within 5.4 Å of the guest, and at most one host atom on a wrong site, so it leaves out clusters of vacancies. This is diffusion through the perfect lattice, while in a real film grain boundaries are often much faster.", "definitions": "The migration barrier is the highest saddle of the lowest path found on which the guest can travel without end, over the defect's lowest form. The pair has to travel as a whole, so the vacancy must also get round the guest, or leave it and come back. A binding energy is positive where the two attract. The activation energies are the highest saddle over the lone guest on its site, with and without the cost of making the vacancy, and hold at low temperature while few guests are paired. But where a vacancy costs less than the binding energy, most guests on these sites are paired in equilibrium, so the one with equilibrium vacancies counts from the pair, and equals the migration barrier. Clusters aren't allowed for. A guest that prefers another sort of site has to pay that difference too. A removed host atom goes to a reservoir at either of two limits. Each is where the host meets that pure element (face-centred cubic Rh; face-centred cubic Al) or, if that comes first, where the other element's vacancies cost nothing. Each method has its own limits, which are named as in r²SCAN. These are outer bounds, which ignore antisites, the host's other compounds and any that the guest would form. A relaxation volume is by how much the defect would swell a free crystal, and directions are on the conventional cell's three axes.", "known_errors": "Against measurements, the main method's activation energies with equilibrium vacancies, taken at a pure element's chemical potential or midway between the two and not at these records' narrower limits, were 51% off on average (2.25 eV, and at worst 101% too high, for Mo in MoSi₂) for 10 cases in TiC, ZrC, NbC, NiAl, MoSi₂, TiSi₂, CoSi₂ and TiN, and 9 were too high. That misses our mark for the values. The other functionals erred alike. The cell's size and the search's limits explain a part. The rest, which wasn't tested, is probably that real samples are off stoichiometry, and diffuse by clusters of defects or along boundaries. So diffusion in a real film may be many decades faster. The barrier wasn't checked apart from the other terms. In tests, a final mesh 1.6 times as dense moved 9 barriers by 0.01 eV on average (0.4% of their size, and 0.03 eV at most), and 21 vacancies' formation energies by 0.03 eV on average (1.4% of their size, and 0.13 eV at most). Cells of twice the size moved 14 barriers by 0.09 eV on average (3.0% of their size, and 0.39 eV at most), and 12 vacancies' formation energies by 0.07 eV on average (2.3% of their size, and 0.29 eV at most). VASP in our DFT code's place moved 7 barriers by 0.01 eV on average (0.3% of their size, and 0.02 eV at most), and 4 vacancies' formation energies by 0.01 eV on average (0.3% of their size, and 0.02 eV at most). The search can miss a lower path or form. Of 53 routes that a test searched again, twice as hard and with other potentials, 4 ended with a saddle or a resting form over 0.1 eV lower, and 2 with one that much higher, by up to 23% of the barrier. Binding energies are less sure in proportion. The denser mesh moved 7 of them by 0.03 eV on average (9% of their size, and 0.06 eV at most), and the larger cells moved 10 by 0.04 eV (10%, and 0.14 eV at most).", "doubts": ["Some of these results are doubtful; see the notes after them."], "host": {"name": "RhAl", "structure": "CsCl type", "space_group": "Pm-3m (221)", "r²SCAN lattice constants, Å": [2.979, 2.979, 2.979], "r²SCAN bulk modulus, GPa": 213, "supercell": "108 sites, at least 12.64 Å from their images", "formation energy, eV per atom": {"r²SCAN": -1.16, "PBEsol": -1.09, "RPBE": -1.06, "optB86b-vdW": -1.07}, "r²SCAN mean Bader charges, e": {"Rh": -2.15, "Al": 2.15}, "r²SCAN chemical potentials, in eV from the pure elements'": {"Rh-rich (where Al vacancies cost nothing)": {"Rh": -0.2, "Al": -2.13}, "Al-rich (where Rh vacancies cost nothing)": {"Rh": -1.98, "Al": -0.34}}}, "values": {"migration barrier, eV": {"r²SCAN": 3.43, "PBEsol": 3.37, "RPBE": 3.03, "optB86b-vdW": 3.19}, "vacancy's formation energy, eV": {"against pure Rh": {"r²SCAN": 1.98, "PBEsol": 1.94, "RPBE": 1.82, "optB86b-vdW": 1.85}, "Rh-rich (where Al vacancies cost nothing)": {"r²SCAN": 1.78, "PBEsol": 1.94, "RPBE": 1.59, "optB86b-vdW": 1.73}, "Al-rich (where Rh vacancies cost nothing)": {"r²SCAN": 0.0, "PBEsol": 0.0, "RPBE": 0.0, "optB86b-vdW": 0.0}}, "activation energy with equilibrium vacancies, eV": {"Rh-rich (where Al vacancies cost nothing)": {"r²SCAN": 5.08, "PBEsol": 5.19, "RPBE": 4.52, "optB86b-vdW": 4.81}, "Al-rich (where Rh vacancies cost nothing)": {"r²SCAN": 3.43, "PBEsol": 3.37, "RPBE": 3.03, "optB86b-vdW": 3.19}}, "binding energy of the lowest pair, eV": {"r²SCAN": 0.13, "PBEsol": 0.12, "RPBE": 0.1, "optB86b-vdW": 0.11}, "activation energy at a fixed concentration of vacancies, eV": {"r²SCAN": 3.3, "PBEsol": 3.26, "RPBE": 2.93, "optB86b-vdW": 3.08}, "r²SCAN binding energy of a pair 5.16 Å apart, eV": 0.11, "the path's highest hop that moves the guest": {"in which": "an atom of Al moves 2.34 Å and the guest moves 2.22 Å", "its top over the lowest pair, eV": {"r²SCAN": 1.02, "PBEsol": 1.0, "RPBE": 0.92, "optB86b-vdW": 0.97}}, "directions": "That barrier is for travel in all three dimensions.", "agreement": "r²SCAN, PBEsol, RPBE and optB86b-vdW put the migration barrier from 3.03 to 3.43 eV, a spread of 12% of r²SCAN's value."}, "rates": {"about": "Each is log₁₀ of a rate in s⁻¹, as ν exp(−E/kT) with that functional's energy. ν is 4.1 THz, the frequency in a sine-shaped well of the limiting hop's r²SCAN height, length and mass. That leaves out the entropy and the number of equivalent hops, which can add two or more decades, and an error of 0.1 eV is 0.75 decades at 400 °C.", "one pair's passages over the highest saddle": {"100 °C": {"r²SCAN": -33.7, "PBEsol": -32.9, "RPBE": -28.3, "optB86b-vdW": -30.4}, "400 °C": {"r²SCAN": -13.1, "PBEsol": -12.6, "RPBE": -10.1, "optB86b-vdW": -11.2}, "800 °C": {"r²SCAN": -3.5, "PBEsol": -3.2, "RPBE": -1.6, "optB86b-vdW": -2.4}}}, "the lowest form, in r²SCAN": {"form": "The guest is on a site of Rh, 0.03 Å from its centre. Empty site: Rh (2.9 Å from the guest).", "guest's nearest atoms' distances, Å": {"Al": [2.62, 2.62, 2.62, 2.62, 2.66, 2.66, 2.66, 2.66], "Rh": [2.95, 2.98, 2.98, 2.98, 2.99]}, "guest's Bader charge, e": -1.43, "guest's Bader volume, Å³": 21.5, "guest's moment, μB": 0.0, "relaxation volume, Å³": 1.7, "atoms around the guest (x y z from it, Å)": "Al -1.50 1.50 1.54; Al -1.50 -1.50 1.53; Al 1.50 1.50 1.53; Al 1.50 -1.50 1.53; Al -1.54 1.53 -1.54; Al 1.54 1.53 -1.54; Al -1.53 -1.54 -1.54; Al 1.54 -1.54 -1.54; Rh 0.00 0.00 -2.95; Rh 0.00 2.98 -0.03; Rh -2.98 0.00 -0.03; Rh 2.98 0.00 -0.03; Rh 0.00 -2.99 -0.03"}, "the highest saddle, in r²SCAN": {"on a hop in which": "an atom of Rh moves 3.03 Å", "that atom's nearest atoms' distances, Å": {"Al": [2.3, 2.3, 2.35, 2.36]}, "guest's nearest atoms' distances, Å": {"Al": [2.62, 2.62, 2.63, 2.63, 2.64, 2.64, 2.68, 2.68], "Rh": [2.92, 2.92, 3.01, 3.03, 3.05, 3.37]}, "guest's Bader charge, e": -1.23, "guest's Bader volume, Å³": 20.2, "guest's moment, μB": 0.0, "relaxation volume, Å³": 8.2, "atoms around the guest (x y z from it, Å)": "Al 1.65 1.47 1.40; Al -1.66 1.47 1.39; Al 1.54 1.48 -1.53; Al -1.55 1.47 -1.53; Al 1.48 -1.54 1.55; Al -1.49 -1.54 1.54; Al 1.52 -1.61 -1.51; Al -1.53 -1.60 -1.51; Rh 0.00 2.92 -0.01; Rh 0.00 -0.07 -2.92; Rh 3.01 -0.09 -0.02; Rh -3.03 -0.09 -0.02; Rh 0.00 -3.05 0.00; Rh -0.02 1.40 3.06"}, "path": {"about": "Energies here are r²SCAN's with the quicker settings, over form A, which is the lowest with the final ones. These hops can be repeated without end, and each round advances the guest by 2.11 Å along [1 1 0] on average.", "forms": {"A": {"energy, eV": 0.0, "form": "The guest is on a site of Rh, 0.03 Å from its centre. Empty site: Rh (2.9 Å from the guest)."}, "B": {"energy, eV": 0.06, "form": "The guest is on a site of Rh, 0.15 Å from its centre. Empty site: Rh (4.1 Å from the guest)."}, "C": {"energy, eV": 0.39, "form": "The guest is on a site of Al, 0.24 Å from its centre. Empty or shared site: Rh (2.3 Å from the guest). An atom of Al (2.6 Å from the guest) stands on a site of Rh."}}, "hops": [{"from": "A", "to": "B", "in which": "an atom of Rh moves 3.03 Å", "top, eV": 3.36}, {"from": "B", "to": "C", "in which": "an atom of Al moves 2.34 Å and the guest moves 2.22 Å", "top, eV": 1.04}, {"from": "C", "to": "C", "in which": "an atom of Al moves 2.43 Å and an atom of Al moves 2.43 Å", "top, eV": 1.88}, {"from": "C", "to": "B", "in which": "an atom of Al moves 2.34 Å and the guest moves 2.22 Å", "top, eV": 1.04}, {"from": "B", "to": "A", "in which": "an atom of Rh moves 3.03 Å", "top, eV": 3.36}]}, "notes_on_the_results": {"doubts": ["A host atom's hop limits the path, and atoms can take wrong sites well under its top. Cycles with two host atoms on wrong sites weren't tried, so the barrier is an upper bound."]}, "run_times": ["r²SCAN relaxation of the perfect supercell, in our DFT code (108 atoms): 87 s on 16 vCPUs (AMD EPYC).", "r²SCAN single points at the full cutoff, on the fine mesh with a search for lower electronic states, and on the coarse mesh, in our DFT code, 7 runs (107 to 108 atoms): 40 to 53 s each on one H100.", "single points in PBEsol, RPBE, optB86b-vdW, in our DFT code, 4 runs (107 to 108 atoms): 11 to 22 s each on one H100.", "relaxations of a reference crystal or molecule in each functional, in our DFT code, 8 runs (1 to 8 atoms): 5 to 20 s each on 8 vCPUs (AMD EPYC).", "a search for forms and paths with the learned potential PET-OMat-S 1.0, which only proposes structures (107 atoms): 432 s on 8 vCPUs (AMD EPYC).", "a stretch of the search for the lowest path, which is many r²SCAN relaxations and elastic bands, in our DFT code (107 atoms): 67 s on one H100.", "a search for single sites' forms with the learned potential PET-OMat-S 1.0, which only proposes structures, 2 runs (107 to 108 atoms): 31 to 233 s each on 4 vCPUs (AMD EPYC, Intel Xeon).", "r²SCAN relaxations of one site, in our DFT code, 2 runs (107 to 108 atoms): 32 to 36 s each on 8 vCPUs (AMD EPYC, AMD EPYC 9755)."]}